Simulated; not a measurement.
{"formula": "HfS2", "space_group": "P-3m1", "property": "point defect", "of": {"defect": "Al on Hf's site"}, "method": {"name": "HSE06 supercell at one k-point, with the atoms relaxed from where r²SCAN+rVV10 left them after a search in PBEsol, and corrected for its size", "program": "VASP 6.6.1, with our DFT code for the band gap and the permittivities, and pydefect 0.10.1 for the correction", "known_error": "Only two deep acceptors' levels were checked, which were 0.06 and 0.13 eV deeper than measured; it binds localised holes less deeply than our study in r²SCAN, by up to 2 eV in the widest gaps; those tests had no relaxation in the hybrid."}, "notes": ["Charges from +1 to −1 were calculated, in a supercell of 54 atoms whose images lie 10.9 Å apart. There, at one mean-value k-point, away from Γ, VASP relaxed nine defect structures with PBEsol, and then, with r²SCAN+rVV10, the best at each charge that the defect held. A relaxation stops, often at its first step in the second functional, once it is predicted to gain under 4 meV more in the first or 8 meV in the second, and that gain is counted. One that runs out of steps may have up to 50 meV left. The size correction (after Kumagai and Oba) uses a static permittivity of 5 to 36 by axis.", "This Al has no valence electron left to give once the defect's charge is −1, so at +1 the further holes are on the host's atoms, some of which may have formed a new bond. Only the nearest neighbours are listed, so longer bonds may be left out.", "The remaining notes are on the crystal's structure and ground state.", "The gap in r²SCAN+rVV10 is typically 20 to 30% too narrow, by our tests."], "caution": "Some of these results are doubtful; see the notes after them.", "values": {"host_band_gap_eV": 1.88, "stable_charges": [1, -1], "further_charges_may_be_stable": true, "transition_levels": [{"charges": "+1/-1", "above_valence_band_eV": 0.25, "below_conduction_band_eV": 1.62}]}, "structure": {"cell": {"a": 3.63, "c": 5.88}, "sites": [["Hf", "1a", 0, 0, 0], ["S", "2d", "1/3", "2/3", 0.2445]], "relaxed_in": "r²SCAN+rVV10", "starting_structure": "a calculated one from the Materials Project"}, "ground_state": {"method": "r²SCAN+rVV10", "program": "our DFT code", "energy_above_hull_meV_per_atom": 0, "magnetic_order": "none"}, "notes_on_the_results": {"notes": ["VASP then relaxed the perfect cell and three of the defect's structures in HSE06, on the same lattice but without dispersion forces. The perfect cell's atoms moved by up to 0.01 Å, which gained 0.01 eV, and the defect's structures were given the same moves beforehand. The valence-band top is the perfect cell's highest level, moved by r²SCAN's step from its k-point to the true top. The gap of 1.88 eV is HSE06's by our DFT code on r²SCAN's structure, plus the 0.02 eV by which relaxing widened it at the cell's k-point. These values leave out spin–orbit coupling, which hardly changes the ground state's gap.", "With r²SCAN+rVV10, VASP also ran the states that are stable or nearly so in a larger supercell, of 108 atoms whose images lie 13.9 Å apart, but at a charge of 0, a carrier that was held in the first cell didn't stay localised there. So they all keep the first cell's energies, of which that state's is less sure than usual.", "As the Fermi level rises through the gap, the defect's charge goes from +1 to −1. (+1/−1) lies 0.25 eV above the valence-band top and 1.62 eV below the conduction-band bottom. It takes more than one electron at once (negative U), and there the charge 0 lies 0.17 eV higher.", "Counting from the valence-band top, the study from r²SCAN+rVV10's energies, in HSE06's gap of 1.86 eV on r²SCAN's structure, has (0/−1) at 0.19 eV. That study's energy at a charge of 0 isn't plain r²SCAN's, whose self-interaction tends to spread a carrier. The trapped hole's energy is taken from its orbital, as calculated in the same structure without that carrier. Not all of that study's levels are settled.", "At a charge of −1, it has 6 S at 2.45 Å, where Hf had 6 S at 2.54 Å. At a charge of +1, it has 6 S at 2.28 to 2.50 Å, where Hf had 6 S at 2.54 Å, and lies 0.5 Å off the site, and 2 S atoms have moved 0.7 Å towards the defect's site.", "The defect's own relaxation in HSE06 gained 0.01 eV at +1, 0.01 eV at 0 and 0.00 eV at −1.", "No starting structure put a second hole into the first one's distortion, so a state with two may lie lower than any here, which would deepen its level or add one.", "The remaining notes are on the crystal's structure and ground state.", "Only estimates put some other structures of this formula higher, so one may still be lower. They rest on stored DFT results in our DFT code's r²SCAN, shifted by a fit to the scale of our DFT code's r²SCAN+rVV10. Only the shift depends on structures that a learned potential relaxed."]}, "run_times": {"this_property": ["Our DFT code, r²SCAN single point, 2 runs (3 atoms): 3 s (196 k-points) and 5 s (700 k-points) on 4 vCPUs (AMD EPYC).", "Our DFT code, r²SCAN single point with band energies, 3 runs (3 atoms): from 4 s (320 k-points, bands at 4 k-points) to 6 s (196 k-points, bands at 119 k-points) on 4 vCPUs (AMD EPYC), summing to 15 s.", "Our DFT code, HSE06 single point with band energies (3 atoms, 288 k-points, bands at 4 k-points): 27 s on 16 vCPUs (AMD EPYC).", "Our DFT code, r²SCAN DFPT Γ-point phonons, permittivity and Born charges with their ground state (3 atoms, 288 k-points, 288-point k-mesh for the density and further k-points of its own for the field's response): 22 s on 4 vCPUs (AMD EPYC).", "pydefect, finite-size charge corrections, 17 runs: 2 to 5 s each on 4 vCPUs (AMD EPYC), summing to 49 s.", "Its runs, timed or not, include those on the perfect crystal, and the semilocal search for the defect's structures."]}}